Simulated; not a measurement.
{"formula": "DyCuS2", "space_group": "Pnma", "property": "refractive index and optical absorption", "method": {"name": "r²SCAN by independent particles, moved to HSE06's gap, without excitons, local fields, phonons or spin–orbit coupling", "program": "our DFT code"}, "notes": ["The 4f electrons of Dy are held in the core, so every transition from or to them is missing, and the real crystal can absorb light below these onsets.", "The onsets share the error of HSE06's gap. In our tests on 80 compounds of Cu or Ag, HSE06 missed the measured gap by 0.35 eV on average, and was usually too narrow.", "The remaining notes are on the crystal's structure and ground state.", "Dy is calculated as trivalent, with its 4f electrons held in the core, so their moment and levels are left out. Its PAW file is pslibrary's, regenerated with an added f projector that was set by agreement with VASP.", "r²SCAN puts Cu's and Ag's filled d levels too high, so such a compound's gap is typically 0.6 to 1.1 eV too narrow, and can close."], "structure": {"cell": {"a": 13.416, "b": 3.94, "c": 6.238}, "sites": [["Dy", "4c", 0.1342, 0.25, 0.0013], ["Cu", "4c", 0.4567, 0.25, 0.124], ["S", "4c", 0.2973, 0.25, 0.2565], ["S", "4c", 0.4607, 0.25, 0.7467]], "relaxed_in": "r²SCAN", "starting_structure": "a measured one from the Crystallography Open Database"}, "values": {"refractive_index_at_long_wavelengths": 2.59, "electronic_permittivity": 6.72, "refractive_index_at_589_nm": 2.8, "refractive_index_at_589_nm_by_polarisation": {"along a": 2.68, "along b": 2.86, "along c": 2.87}, "birefringence_at_long_wavelengths": 0.121, "birefringence_at_589_nm": 0.187, "abbe_number": null, "onset_of_direct_absorption_at_1_per_μm_eV": 2.9, "onset_above_band_gap_eV": 0.31, "onset_of_direct_absorption_at_10_per_μm_eV": 3.26, "direct_absorption_at_589_nm_per_μm": 0, "efficiency_of_an_ideal_solar_cell_0.5_μm_thick_by_direct_absorption_percent": 5.3}, "ground_state": {"method": "r²SCAN", "program": "our DFT code", "energy_above_hull_meV_per_atom": 0, "magnetic_order_without_4f_moments": "none"}, "notes_on_the_results": {"notes": ["Every transition is moved up by 0.74 eV, which makes the least direct gap 2.67 eV, as in HSE06. The band gap in HSE06 is 2.59 eV, and without phonons nothing is absorbed between the two.", "The transition across r²SCAN's least direct gap, at Γ, is forbidden or nearly so: its Kane energy 2|p|²/m is under 0.01 eV. The first transition at that point whose mean Kane energy is 1 eV or more lies 0.66 eV higher.", "Some polarisation reaches 1 per μm at 2.86 eV, and at 2.98 eV all of them do, a spread of 0.12 eV. By axis, it is first reached at 2.98 eV along a, 2.86 eV along b and 2.92 eV along c.", "Up to 10 eV, the mean ε₂, smoothed, has peaks of 8.6 at 3.8 eV and 7.4 at 7.3 eV.", "The mean index rises by 0.2137 from 656 to 486 nm, for an Abbe number of 8.5, which doesn't count, since the crystal absorbs at or near those wavelengths.", "Sunlight (AM1.5G) offers 5.1 mA/cm² above the band gap of 2.59 eV, of which a film 500 nm thick on a mirror, with no reflection at its front, absorbs 2.5 by direct transitions. With only the radiative loss of a perfect absorber with that gap, a film's efficiency would be 5.3%."], "on_the_method": {"known_error": "We have no test with 4f electrons held in the core, and in our tests on 54 other crystals with direct gaps over 1.2 eV, it missed the refractive index measured below the gap by 3% on average."}}, "run_times": {"this_property": ["Our DFT code, HSE06 single point with band energies (16 atoms, 30 k-points, bands at 6 k-points): 3.1 min on 16 vCPUs (AMD EPYC).", "Our DFT code, r²SCAN single point with independent-particle optics, 2 runs (16 atoms, 60 k-points): 24 s (1 k-point for the optics, 47 empty bands) and 7.8 min (84 empty bands) on 4 vCPUs (AMD EPYC).", "Together these used 83 vCPU-minutes."]}}